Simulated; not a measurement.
{"formula": "Bi2In4S9", "space_group": "P-3c1", "property": "point defect", "of": {"defect": "Bi on In's site", "site": ["In", "4d", "1/3", "2/3", 0.3154]}, "method": {"name": "HSE06 supercell at one k-point, with the atoms held where r²SCAN left them after a search in PBEsol, and corrected for its size", "program": "VASP 6.6.1, with our DFT code for the band gap and the permittivities, and pydefect 0.10.1 for the correction"}, "notes": ["Charges from +2 to 0 were calculated, in a supercell of 90 atoms whose images lie 11.7 Å apart. There, at one mean-value k-point, away from Γ, VASP relaxed eleven defect structures with PBEsol, and then, with r²SCAN, the best at each charge that the defect held. A relaxation stops, often at its first step in the second functional, once it is predicted to gain under 4 meV more in the first or 8 meV in the second, and that gain is counted. One that runs out of steps may have up to 50 meV left. The size correction (after Kumagai and Oba) uses a static permittivity of 25 to 29 by axis. Of two sites it is on the one that is lowest at a charge of +2, by 0.05 eV in PBEsol. Its other charges were started only there, and on another site its levels may differ.", "Only the nearest neighbours are listed, so longer bonds may be left out.", "The remaining notes are on the crystal's structure and ground state.", "Without spin–orbit coupling, the gap in r²SCAN of a compound of Pb, Bi or Po can be far wider than the real one, as it is in PbTe and Bi₂Te₃.", "With spin–orbit coupling a gap in r²SCAN is usually too narrow, so it needn't be nearer the real one than the gap without."], "caution": "Some of these results are doubtful; see the notes after them.", "values": {"host_band_gap_eV": 1.95, "stable_charges": [0], "further_charges_may_be_stable": true, "transition_levels": []}, "structure": {"cell": {"a": 6.765, "c": 18.208}, "sites": [["Bi", "4c", 0, 0, 0.146], ["In", "4d", "1/3", "2/3", 0.0199], ["In", "4d", "1/3", "2/3", 0.3154], ["S", "6f", 0.32, 0, 0.25], ["S", "12g", 0.0343, 0.3829, 0.919]], "relaxed_in": "r²SCAN", "starting_structure": "a calculated one from the Alexandria database"}, "ground_state": {"method": "r²SCAN", "program": "our DFT code", "energy_above_hull_meV_per_atom": 54, "magnetic_order": "none"}, "notes_on_the_results": {"notes": ["VASP then ran HSE06 on one of the defect's structures and on the perfect cell, with the atoms held. Those are the states that were stable in r²SCAN or might become so, and the hybrid hasn't tested any other charge. The valence-band top is the perfect cell's highest level, moved by r²SCAN's step from its k-point to the true top, and the gap of 2.0 eV is HSE06's by our DFT code. These values leave out spin–orbit coupling, which narrows the ground state's gap by 0.22 eV.", "The defect is neutral at every Fermi level, with no level found in the gap. No positive state was found to be stable in the gap. No negative state was found to be stable in the gap.", "Counting from the valence-band top, the study from r²SCAN's energies, in the same gap, has no level in the gap.", "At a charge of 0, it has 6 S at 2.74 to 2.85 Å, where In had 6 S at 2.59 to 2.73 Å.", "No run was made at a negative charge, since the search stops where PBEsol shows no level of the defect's own for more electrons, so such a state isn't ruled out.", "The remaining notes are on the crystal's structure and ground state.", "Another structure of this formula, a measured one (COD 2107395) in space group P2_1/m, lies 48 meV per atom below the crystal.", "The ground state's band edges weren't searched for again with spin–orbit coupling, so its gap with that may be too wide."], "on_the_method": {"known_error": "This sort of defect wasn't checked systematically, but donors' levels deeper than 0.1 eV were 0.3 eV from measured ones on average, and anion vacancies' 0.5 eV."}}, "run_times": {"this_property": ["Our DFT code, r²SCAN single point (30 atoms, 36 k-points): 20 s on 4 vCPUs (AMD EPYC).", "Our DFT code, HSE06 single point with band energies (30 atoms, 36 k-points, bands at 2 k-points): 3.6 min on 32 vCPUs (AMD EPYC).", "Our DFT code, r²SCAN single point with band energies (30 atoms, 36 k-points, bands at 4 k-points): 18 s on 16 vCPUs (AMD EPYC).", "Our DFT code, r²SCAN DFPT Γ-point phonons, permittivity and Born charges with their ground state (30 atoms, 36 k-points, further k-points of its own for the field's response): 2.3 min on 16 vCPUs (AMD EPYC).", "pydefect, finite-size charge corrections, 6 runs: 2 to 3 s each on 4 vCPUs (AMD EPYC), summing to 14 s.", "Its runs, timed or not, include those on the perfect crystal, and the semilocal search for the defect's structures."]}}